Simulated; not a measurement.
{"formula": "Mn2Ni4Zn2C", "space_group": "I4/mmm", "property": "relaxed structure and formation energy", "method": {"name": "r²SCAN", "program": "dft", "known_error": "On magnetic metals in our tests, it missed measured formation enthalpies by 0.08 eV per atom and volumes by 2% on average. Its competing phases and elements may have used any of our builds. Put on one zero, their energies agreed within 0.13 meV per atom in nine of ten, but about one magnetic run in fifty ended in another state."}, "notes": ["A learned potential took the relaxation's first steps, and DFT finished it. No distortion of lower symmetry was looked for, except any that an order of spins or orbitals brings, so the crystal may be unstable against one.", "The hull is built from a list of measured and predicted phases of these elements, in the same method. Most of those were relaxed by a learned potential and then loosely by DFT, which in a few left the potential's cell as it was.", "In our tests the cohesive energies of 22 transition metals missed by 0.4 eV per atom on average, and a compound carries its elements' errors in proportion.", "The states at the Fermi level are averaged over about 0.1 eV.", "Our list of phases has no other structure of this formula, so none was compared.", "r²SCAN can give a metal moments that are too large, or that the real one lacks, and can choose the wrong order."], "structure": {"cell": {"a": 5.366, "c": 7.08}, "sites": [["Mn", "4e", 0, 0, 0.2769], ["Ni", "8h", 0.2501, 0.2501, 0], ["Zn", "4d", 0, 0.5, 0.25], ["C", "2a", 0, 0, 0]], "relaxed_in": "r²SCAN", "before_relaxation": {"source": "a calculated one from the Alexandria database", "space_group": "I4/mmm", "cell": {"a": 5.369, "c": 7.141}, "sites": [["Mn", "4e", 0, 0, 0.2711], ["Ni", "8h", 0.2523, 0.2523, 0], ["Zn", "4d", 0, 0.5, 0.25], ["C", "2a", 0, 0, 0]]}}, "values": {"formation_energy_eV_per_atom": -0.166, "energy_above_hull_meV_per_atom": 83, "cohesive_energy_eV_per_atom": 4.12, "band_gap_eV": 0.0, "states_at_fermi_level_per_eV_per_atom": 0.2, "unenhanced_sommerfeld_coefficient_mJ_per_K2_per_mol_of_atoms": 0.46, "density_g_per_cm3": 7.94, "volume_Å3_per_atom": 11.32, "magnetic_order": "antiferromagnetic", "kind_of_order_is_decided_in_this_method": true, "net_moment_μB_per_formula_unit": 0.0, "dimensions_of_bonding": 3, "is_polar": false, "nearest_neighbours_Å": {"Ni–C": 1.9, "Mn–C": 1.96, "Ni–Zn": 2.59}, "neighbours": {"Mn": "1 C at 1.96 Å, 8 Ni (4 at 2.47 and 4 at 2.73 Å) and 4 Zn at 2.69 Å", "Ni": "1 C at 1.90 Å, 4 Mn (2 at 2.47 and 2 at 2.73 Å), 4 Zn at 2.59 Å and 4 Ni at 2.68 Å", "Zn": "8 Ni at 2.59 Å and 4 Mn at 2.69 Å [cuboctahedron]", "C": "4 Ni at 1.90 Å and 2 Mn at 1.96 Å [CNi₄Mn₂ octahedron]"}, "shortest_distances_of_other_pairs_Å": {"Mn–Mn": 3.16, "Zn–Zn": 3.54}, "lowest_mixture_of_other_formulas": [{"formula": "MnNi2Zn", "space_group": "Fm-3m", "share_of_atoms": 0.889, "formation_energy_eV_per_atom": -0.28, "structure_is_from": "the Materials Project"}, {"formula": "C", "share_of_atoms": 0.111}], "energy_above_that_mixture_meV_per_atom": 83}, "notes_on_the_results": {"notes": ["The formation energy is relative to antiferromagnetic δ-Mn (lower in r²SCAN than its usual form), ferromagnetic fcc Ni, hcp Zn and graphite.", "Its electrons could fill whole bands, but these overlap the next by at least 1.12 eV."]}, "run_times": {"relaxation_and_ground_state": ["The learned potential PET-OMat, first guess at the structure, which DFT may not use (9 atoms): 7 s on 4 vCPUs (AMD EPYC).", "r²SCAN single point, 6 runs (9 atoms, spin-polarised): from 8 s (5×5×5 k-mesh) to 26 s (10×10×10 k-mesh) on 4 vCPUs, summing to 96 s.", "r²SCAN single point, 7 runs (18 atoms, spin-polarised): from 10 s (216 k-points, light settings) to 15 s (256 k-points, light settings) on 16 vCPUs, summing to 84 s.", "r²SCAN relaxation, 4 runs (spin-polarised): from 10 s (9 atoms, 7×7×7 k-mesh, 6 steps) to 33 s (18 atoms, 192 k-points, 6 steps) on 16 vCPUs (AMD EPYC), summing to 67 s.", "r²SCAN single point with band energies (18 atoms, 567 k-points, bands at 123 k-points, spin-polarised): 28 s on 16 vCPUs (AMD EPYC).", "Together these used 55 vCPU-minutes."]}}